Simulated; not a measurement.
{"formula": "Ag2NpI6", "space_group": "R3", "property": "effective masses", "method": {"name": "r²SCAN+rVV10 without spin–orbit coupling or phonons, as the bare bands' conductivity masses, averaged over each edge's carriers at 300 K", "program": "The DFT code and BoltzTraP2 26.3.1", "known_error": "We have no test on magnets or on bands as narrow as its electrons', whose masses depend strongly on the functional, and whose real carriers often hop as small polarons."}, "notes": ["A carrier's mass is the harmonic mean over directions.", "The distance to the next band is the least at one k-point, among the states within 0.1 eV of the edge.", "The masses are averaged over magnetic domains.", "The moments are held in their order, which a real crystal may have lost at 300 K. Another order, even of nearly the same energy, can halve or double a heavy mass.", "In reality an actinide's 5f bands are much changed by spin–orbit coupling and by correlation, which are left out, so the figures for any edge that is made of them are only a rough guide.", "The remaining notes are on the crystal's structure and ground state.", "A partly filled 5f shell has several states in r²SCAN, and a calculation can end in one that is up to 0.1 eV per atom above the lowest, with another gap and another ranking of the magnetic orders.", "The ground state's moments on neptunium are the spins alone, without the orbital moments that spin–orbit coupling brings. The real moments on neptunium, and their order, may be quite different, or they may vanish.", "r²SCAN puts the filled 5f levels of neptunium too high and the empty ones too low, so the real gap may be much wider than r²SCAN's, as it was by 1.5 to 2 eV in our tests of three dioxides.", "r²SCAN+rVV10 can choose the wrong magnetic order, or give one to a crystal that really has none."], "caution": "Some of these results are doubtful; see the notes after them.", "values": {"electron_mass_mₑ": 11, "electron_masses_by_direction_mₑ": {"in the ab plane": 19, "along c": 6.1}, "electron_density_of_states_mass_mₑ": 8.2, "effective_density_of_conduction_states_at_300_K_per_cm3": 5.9e+20, "distance_to_the_next_conduction_band_of_its_spin_eV": 0.0, "hole_mass_mₑ": 3.0, "hole_masses_by_direction_mₑ": {"in the ab plane": 3.3, "along c": 2.5}, "hole_density_of_states_mass_mₑ": 6.4, "effective_density_of_valence_states_at_300_K_per_cm3": 4.1e+20, "distance_to_the_next_valence_band_of_its_spin_eV": 0.01}, "structure": {"cell": {"a": 7.332, "c": 20.896}, "sites": [["Ag", "3a", 0, 0, 0], ["Ag", "3a", 0, 0, 0.1617], ["Np", "3a", 0, 0, 0.3314], ["I", "9b", -0.0062, 0.6527, 0.0821], ["I", "9b", -0.0009, 0.3367, 0.9139]], "relaxed_in": "r²SCAN+rVV10", "starting_structure": "a calculated one from the Open Quantum Materials Database"}, "ground_state": {"method": "r²SCAN+rVV10", "program": "dft", "energy_above_hull_meV_per_atom": 9, "magnetic_order": "antiferromagnetic", "kind_of_order_is_decided_in_this_method": false}, "notes_on_the_results": {"notes": ["The gap of these bands, 0.81 eV, is well under HSE06's, 1.58, so their edges may be other states than the real ones, or have other shapes.", "The magnetic cell is twice as large as the crystal's primitive cell. That folds the bands, so the next band can be the same one, brought from another wavevector.", "The remaining notes are on the crystal's structure and ground state.", "The crystal's relaxation moved far from the starting structure.", "The crystal's strongest bonds, judged by their lengths, formed layers before its relaxation, and now form a three-dimensional network.", "The magnetic order is undecided, since the lowest states are too close to rank with confidence.", "The gap depends on the order: in r²SCAN+rVV10 and on the same k-points, another state, with a net moment of 3.0 μB per formula unit, has a gap that is 0.07 eV narrower.", "The ground state's band edges weren't searched for again with spin–orbit coupling, so its gap with that may be too wide."]}, "run_times": {"this_property": ["r²SCAN+rVV10 single point with band energies, 6 runs (18 atoms, 64 k-points, spin-polarised): from 20 min (bands at 1 k-point) to 34 min (bands at 304 k-points) on 16 vCPUs (Intel Xeon), summing to 2.8 h.", "BoltzTraP2, band interpolation and Boltzmann transport (18 atoms, 20 bands, 578 irreducible k-points): 8 s on 4 vCPUs (Intel Xeon).", "Together these used 44 vCPU-hours."]}}